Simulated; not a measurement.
{"formula": "Zr4V4Ni3Ru", "space_group": "Amm2", "property": "magnetic ground state among collinear orders", "method": {"name": "r²SCAN", "program": "dft", "known_error": "On metals of V to Ni other than oxides and halides in our tests, it told rightly whether a magnet has a net moment or is an antiferromagnet in 82 of 96, made strong magnets' net moments 14% too large on average, and gave moments to 13 of 22 that have no magnetic order. Its competing phases and elements may have used any of our builds. Put on one zero, their energies agreed within 0.13 meV per atom in nine of ten, but about one magnetic run in fifty ended in another state."}, "notes": ["The moments are spins alone, and a site's is that within a sphere whose radius is about 0.4 of its atom's shortest bond.", "A label such as Zr2 counts that element's sites, in the structure's order.", "Moments that are too large can reverse the polarisation's sign, as they do in iron.", "In our tests r²SCAN made most magnetic metals' net moments too large, a few by over half. A weak moment can be several times too large, and even a large one may not be real."], "caution": "Some of these results are doubtful; see the notes after them.", "structure": {"cell": {"a": 8.372, "b": 5.1, "c": 8.737}, "sites": [["Zr", "4c", 0.191, 0, 0], ["Zr", "4c", 0.3193, 0, 0.3324], ["V", "4c", 0.266, 0, 0.6686], ["V", "4d", 0, 0.2488, 0.253], ["Ni", "2b", 0.5, 0, 0.8397], ["Ni", "4e", 0.5, 0.2443, 0.0828], ["Ru", "2a", 0, 0, 0.4992]], "relaxed_in": "r²SCAN", "starting_structure": "a calculated one, made by putting other elements into a structure from the Materials Project or the Crystallography Open Database and relaxing it with the learned potential PET-OMat"}, "values": {"magnetic_order": "ferrimagnetic", "kind_of_order_is_decided_in_this_method": false, "net_moment_μB_per_formula_unit": 3.14, "magnetisation_T": 0.2, "site_moments_μB": {"Zr2": 0.09, "V1": 1.06, "V2": -0.28, "Ni1": 0.33, "Ni2": 0.32}, "spin_polarisation_at_fermi_level_percent": -6, "list_of_orders": [{"order": "spins opposed in none of the V1–V1 pairs at 3.92 Å and all at 4.45 Å (1.0 μB on only half of the V)", "energy_meV_per_magnetic_atom": -0.4}, {"order": "parallel spins on V1 with V2 opposed", "energy_meV_per_magnetic_atom": 0}, {"order": "spins opposed in half of the V2–V2 pairs at 2.54 Å, all of the V1–V2 pairs at 2.67 Å, none of the V1–V1 pairs at 3.92 Å and none at 4.45 Å", "energy_meV_per_magnetic_atom": 26}, {"order": "spins opposed in all of the V2–V2 pairs at 2.54 Å, all of the V1–V2 pairs at 2.67 Å, none of the V1–V1 pairs at 3.92 Å and none at 4.45 Å", "energy_meV_per_magnetic_atom": 43}]}, "ground_state": {"method": "r²SCAN", "program": "dft", "energy_above_hull_meV_per_atom": 60}, "notes_on_the_results": {"notes": ["By their coarse meshes of k-points, the list's energies can be several meV off.", "The polarisation is averaged over about 0.1 eV, and is negative since it favours the minority spin.", "The magnetic order is undecided, since the lowest states are too close to rank with confidence. One of them has opposed spins and no net moment, and the values are for another.", "This is the lowest state found from 15 collinear starts. The list's distances and energies, per magnetic atom, are from rougher runs with fewer k-points, on the structure relaxed from parallel spins. With the two compared states relaxed and with the full k-points, the best other state whose large spins aren't parallel lies 0.3 meV per magnetic atom higher. The best other state turns over less often than the simplest orders do, as with two layers up and two down, or unevenly, as with one spin in four. Against parallel spins, the lowest of the simplest lies at +31 meV per magnetic atom with the full k-points. The list leaves out further states, from +34 up. The atoms that count as magnetic here are half of the V."]}}